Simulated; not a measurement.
{"formula": "SrScO(AsO4)", "space_group": "C2/c", "property": "infrared spectrum", "method": {"name": "r²SCAN, from the harmonic vibrations at Γ and the Born charges", "program": "dft", "known_error": "In our tests of r²SCAN on 200 measured infrared and Raman lines of 41 crystals, half of the frequencies were within 1.6% and nine in ten within 7%, soft ones worst, but no intensity was compared with a measurement."}, "notes": ["By symmetry, the optical modes are 9Ag + 12Bg, seen in Raman spectra alone; and 11Au + 13Bu, seen in infrared spectra alone.", "Only a few kinds of bond are examined in naming a mode's motion, so it may also stretch others.", "The lines are at their harmonic, transverse frequencies. Stability away from Γ wasn't calculated. Intensities are areas, averaged over directions and for a mole of the formula as it's written. A relative one has the largest as 100, and is null where symmetry forbids the line. Brackets give the direction of the field that is absorbed. Only the main shares of the kinetic energy are given.", "The remaining notes are on the crystal's structure and ground state.", "The gap in r²SCAN is typically 20 to 30% too narrow, by our tests."], "values": {"infrared_active_lines": 24, "strongest_line_cm-1": 518, "its_intensity_km_per_mol": 1623, "total_intensity_km_per_mol": 6403, "highest_polar_longitudinal_frequency_cm-1": 875, "lines": [{"frequency_cm-1": 61, "symmetry": "Bg", "relative_intensity": null, "raman_active": true, "kinetic_energy": "Sr 86%"}, {"frequency_cm-1": 76, "symmetry": "Bu (⊥ b)", "relative_intensity": 5, "raman_active": false, "kinetic_energy": "Sr 62%, O 18%, Sc 15%"}, {"frequency_cm-1": 88, "symmetry": "Bg", "relative_intensity": null, "raman_active": true, "kinetic_energy": "O 57%, As 34%", "motion": "shifts AsO₄ groups"}, {"frequency_cm-1": 128, "symmetry": "Ag", "relative_intensity": null, "raman_active": true, "kinetic_energy": "Sr 40%, As 31%, O 29%"}, {"frequency_cm-1": 138, "symmetry": "Bu (⊥ b)", "relative_intensity": 9, "raman_active": false, "kinetic_energy": "Sr 50%, O 39%"}, {"frequency_cm-1": 138, "symmetry": "Bg", "relative_intensity": null, "raman_active": true, "kinetic_energy": "Sr 65%, As 20%, O 15%"}, {"frequency_cm-1": 141, "symmetry": "Au (∥ b)", "relative_intensity": 0, "raman_active": false, "kinetic_energy": "Sc 34%, O 30%, Sr 25%"}, {"frequency_cm-1": 160, "symmetry": "Bu (⊥ b)", "relative_intensity": 6, "raman_active": false, "kinetic_energy": "O 60%, Sc 22%"}, {"frequency_cm-1": 180, "symmetry": "Bg", "relative_intensity": null, "raman_active": true, "kinetic_energy": "O 78%, Sr 16%", "motion": "turns AsO₄ groups"}, {"frequency_cm-1": 189, "symmetry": "Ag", "relative_intensity": null, "raman_active": true, "kinetic_energy": "Sr 56%, O 22%, As 22%"}, {"frequency_cm-1": 190, "symmetry": "Bu (⊥ b)", "relative_intensity": 0, "raman_active": false, "kinetic_energy": "O 62%, Sc 17%"}, {"frequency_cm-1": 198, "symmetry": "Au (∥ b)", "relative_intensity": 2, "raman_active": false, "kinetic_energy": "O 55%, Sr 29%"}, {"frequency_cm-1": 200, "symmetry": "Bg", "relative_intensity": null, "raman_active": true, "kinetic_energy": "As 47%, O 32%, Sr 21%", "motion": "shifts AsO₄ groups"}, {"frequency_cm-1": 208, "symmetry": "Bu (⊥ b)", "relative_intensity": 9, "raman_active": false, "kinetic_energy": "Sc 40%, O 30%, As 24%"}, {"frequency_cm-1": 229, "symmetry": "Au (∥ b)", "relative_intensity": 19, "raman_active": false, "kinetic_energy": "Sc 56%, O 40%", "motion": "stretches Sc–O"}, {"frequency_cm-1": 235, "symmetry": "Bu (⊥ b)", "relative_intensity": 25, "raman_active": false, "kinetic_energy": "Sc 75%, O 19%"}, {"frequency_cm-1": 238, "symmetry": "Bg", "relative_intensity": null, "raman_active": true, "kinetic_energy": "O 80%, As 20%"}, {"frequency_cm-1": 242, "symmetry": "Bu (⊥ b)", "relative_intensity": 11, "raman_active": false, "kinetic_energy": "Sc 56%, O 40%", "motion": "stretches Sc–O"}, {"frequency_cm-1": 255, "symmetry": "Ag", "relative_intensity": null, "raman_active": true, "kinetic_energy": "O 91%", "motion": "turns AsO₄ groups"}, {"frequency_cm-1": 267, "symmetry": "Bu (⊥ b)", "relative_intensity": 2, "raman_active": false, "kinetic_energy": "O 86%", "motion": "turns AsO₄ groups"}, {"frequency_cm-1": 268, "symmetry": "Bg", "relative_intensity": null, "raman_active": true, "kinetic_energy": "O 99%", "motion": "turns AsO₄ groups"}, {"frequency_cm-1": 277, "symmetry": "Au (∥ b)", "relative_intensity": 11, "raman_active": false, "kinetic_energy": "Sc 79%"}, {"frequency_cm-1": 317, "symmetry": "Au (∥ b)", "relative_intensity": 21, "raman_active": false, "kinetic_energy": "O 63%, Sc 21%"}, {"frequency_cm-1": 340, "symmetry": "Ag", "relative_intensity": null, "raman_active": true, "kinetic_energy": "O 100%", "motion": "bends AsO₄ groups"}, {"frequency_cm-1": 364, "symmetry": "Au (∥ b)", "relative_intensity": 8, "raman_active": false, "kinetic_energy": "O 92%", "motion": "bends AsO₄ groups"}, {"frequency_cm-1": 369, "symmetry": "Ag", "relative_intensity": null, "raman_active": true, "kinetic_energy": "O 99%", "motion": "bends AsO₄ groups"}, {"frequency_cm-1": 386, "symmetry": "Au (∥ b)", "relative_intensity": 0, "raman_active": false, "kinetic_energy": "O 87%", "motion": "bends AsO₄ groups"}, {"frequency_cm-1": 386, "symmetry": "Bu (⊥ b)", "relative_intensity": 19, "raman_active": false, "kinetic_energy": "O 75%, As 21%", "motion": "bends AsO₄ groups"}, {"frequency_cm-1": 413, "symmetry": "Ag", "relative_intensity": null, "raman_active": true, "kinetic_energy": "O 87%", "motion": "bends AsO₄ groups"}, {"frequency_cm-1": 423, "symmetry": "Au (∥ b)", "relative_intensity": 5, "raman_active": false, "kinetic_energy": "O 73%", "motion": "bends AsO₄ groups"}, {"frequency_cm-1": 436, "symmetry": "Bu (⊥ b)", "relative_intensity": 16, "raman_active": false, "kinetic_energy": "O 69%, As 21%", "motion": "bends AsO₄ groups"}, {"frequency_cm-1": 436, "symmetry": "Bg", "relative_intensity": null, "raman_active": true, "kinetic_energy": "O 89%", "motion": "bends AsO₄ groups"}, {"frequency_cm-1": 441, "symmetry": "Bg", "relative_intensity": null, "raman_active": true, "kinetic_energy": "O 78%, As 20%", "motion": "bends AsO₄ groups"}, {"frequency_cm-1": 487, "symmetry": "Ag", "relative_intensity": null, "raman_active": true, "kinetic_energy": "O 93%"}, {"frequency_cm-1": 518, "symmetry": "Bu (⊥ b)", "relative_intensity": 100, "raman_active": false, "kinetic_energy": "O 84%, Sc 16%", "motion": "stretches Sc–O"}, {"frequency_cm-1": 539, "symmetry": "Au (∥ b)", "relative_intensity": 14, "raman_active": false, "kinetic_energy": "Sc 61%, O 39%", "motion": "stretches Sc–O"}, {"frequency_cm-1": 701, "symmetry": "Bg", "relative_intensity": null, "raman_active": true, "kinetic_energy": "O 96%", "motion": "stretches Sc–O"}, {"frequency_cm-1": 770, "symmetry": "Bu (⊥ b)", "relative_intensity": 40, "raman_active": false, "kinetic_energy": "O 80%, As 20%", "motion": "stretches As–O antisymmetrically"}, {"frequency_cm-1": 783, "symmetry": "Bg", "relative_intensity": null, "raman_active": true, "kinetic_energy": "O 81%, As 19%", "motion": "stretches As–O antisymmetrically"}, {"frequency_cm-1": 788, "symmetry": "Au (∥ b)", "relative_intensity": 40, "raman_active": false, "kinetic_energy": "O 81%, As 19%", "motion": "stretches As–O antisymmetrically"}, {"frequency_cm-1": 797, "symmetry": "Ag", "relative_intensity": null, "raman_active": true, "kinetic_energy": "O 81%, As 19%", "motion": "stretches As–O antisymmetrically"}, {"frequency_cm-1": 802, "symmetry": "Bu (⊥ b)", "relative_intensity": 29, "raman_active": false, "kinetic_energy": "O 82%, As 18%", "motion": "stretches As–O antisymmetrically"}, {"frequency_cm-1": 823, "symmetry": "Au (∥ b)", "relative_intensity": 2, "raman_active": false, "kinetic_energy": "O 98%", "motion": "stretches As–O symmetrically"}, {"frequency_cm-1": 827, "symmetry": "Ag", "relative_intensity": null, "raman_active": true, "kinetic_energy": "O 100%", "motion": "stretches As–O symmetrically"}, {"frequency_cm-1": 859, "symmetry": "Bg", "relative_intensity": null, "raman_active": true, "kinetic_energy": "O 84%, As 16%", "motion": "stretches As–O antisymmetrically"}]}, "structure": {"cell": {"a": 6.966, "b": 9.352, "c": 7.308, "beta": 112.55}, "sites": [["Sr", "4e", 0, 0.3272, 0.25], ["Sc", "4a", 0, 0, 0], ["As", "4e", 0, 0.6804, 0.25], ["O", "4e", 0, 0.0761, 0.25], ["O", "8f", 0.1046, 0.2159, 0.6214], ["O", "8f", 0.1743, 0.4285, 0.9176]], "relaxed_in": "r²SCAN", "starting_structure": "a calculated one from the Alexandria database"}, "ground_state": {"method": "r²SCAN", "program": "dft", "energy_above_hull_meV_per_atom": 30, "magnetic_order": "none"}, "notes_on_the_results": {"notes": ["The Born charges, as means over directions and each element's atoms, are 2.53 for Sr, 4.15 for Sc, 3.53 for As and −2.04 for O. A line's dipole needn't follow from the mean Born charges, since their principal values run from 3.20 to 5.43 for Sc and from −4.52 to −1.28 for O."]}, "run_times": {"this_property": ["r²SCAN DFPT Γ-point phonons, permittivity and Born charges with their ground state (16 atoms, 45 k-points, further k-points of its own for the field's response): 18 s on 16 vCPUs (AMD EPYC)."]}}